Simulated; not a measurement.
{"formula": "Ba3Rh4Ge16", "space_group": "I4/mmm", "property": "electric field gradients and quadrupole couplings", "method": {"name": "r²SCAN", "program": "dft", "known_error": "In our tests on 74 crystals, 83 quadrupole couplings of various elements lay typically 10% from the measured ones, and within 25% four times in five, though small ones can be far off."}, "notes": ["The gradients are for atoms at rest. Vzz is the tensor's principal value of largest size. A coupling is the size of eQVzz/h, for the isotope's tabulated quadrupole moment Q (Stone, IAEA, INDC(NDS)-0833, 2021). A site's number counts its element's sites in the structure's order."], "caution": "Some of these results are doubtful; see the notes after them.", "values": {"sites": {"Ba1": {"Vzz_1e21_V_per_m2": 2.23, "asymmetry": 0.0, "Vzz_axis": "along c", "isotope": "137Ba", "quadrupole_coupling_size_MHz": 12.7, "highest_NQR_line_MHz": 6.35}, "Ba2": {"Vzz_1e21_V_per_m2": -3.87, "asymmetry": 0.0, "Vzz_axis": "along c (towards a neighbouring Rh)", "isotope": "137Ba", "quadrupole_coupling_size_MHz": 22.1, "highest_NQR_line_MHz": 11.1}, "Rh": {"Vzz_1e21_V_per_m2": 2.87, "asymmetry": 0.18}, "Ge1": {"Vzz_1e21_V_per_m2": 1.58, "asymmetry": 0.0, "isotope": "73Ge", "quadrupole_coupling_size_MHz": 7.48, "highest_NQR_line_MHz": 1.25}, "Ge2": {"Vzz_1e21_V_per_m2": null}, "Ge3": {"Vzz_1e21_V_per_m2": 3.55, "asymmetry": 0.39, "isotope": "73Ge", "quadrupole_coupling_size_MHz": 16.8, "highest_NQR_line_MHz": 2.77}, "Ge4": {"Vzz_1e21_V_per_m2": 13.8, "asymmetry": 0.87, "isotope": "73Ge", "quadrupole_coupling_size_MHz": 65.3, "highest_NQR_line_MHz": 10.2}}}, "structure": {"cell": {"a": 6.569, "c": 22.178}, "sites": [["Ba", "2a", 0, 0, 0], ["Ba", "4d", 0, 0.5, 0.25], ["Rh", "8g", 0, 0.5, 0.0887], ["Ge", "4e", 0, 0, 0.197], ["Ge", "4e", 0, 0, 0.3105], ["Ge", "8j", 0.2278, 0.5, 0], ["Ge", "16m", 0.2428, 0.2428, 0.1298]], "relaxed_in": "r²SCAN", "starting_structure": "a measured one from the Crystallography Open Database"}, "ground_state": {"method": "r²SCAN", "program": "dft", "energy_above_hull_meV_per_atom": 33, "magnetic_order": "none"}, "notes_on_the_results": {"notes": ["In 10²¹ V/m², Vzz comes out as −0.08 (asymmetry 0.00) at Ge2. That isn't given as a value, since it changes much with the k-points.", "At Ba1, a coarser mesh of k-points changes the gradient by 8%.", "At Rh, Ge1, Ge3 and Ge4, a coarser mesh of k-points may change the gradient by up to a quarter, or by 0.04 × 10²¹ V/m² where it is small.", "Where the asymmetry is near 1, Vzz's sign and axis say little."]}, "run_times": {"this_property": ["r²SCAN single point with electric field gradients, 2 runs (23 atoms): 20 s (243 k-points) and 24 s (392 k-points) on 16 vCPUs (AMD EPYC)."]}}